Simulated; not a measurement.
{"formula": "Sr2LuBiO6", "space_group": "P2_1/c", "property": "band gap under pressure", "method": {"name": "r²SCAN, from cells of slightly less and more volume with the shape and atoms relaxed, at 0 K", "program": "dft", "known_error": "In our tests of r²SCAN on nine mostly stiff crystals without moments, the gap's dE/d ln V was on average 1.0 eV from the measured one and its dE/dP 7 meV per GPa, though a soft crystal's error per GPa can be many times that."}, "notes": ["The slopes leave out spin–orbit coupling, which can change them.", "The remaining notes are on the crystal's structure and ground state.", "The gap in r²SCAN is typically 20 to 30% too narrow, by our tests.", "With spin–orbit coupling a gap in r²SCAN is usually too narrow, so it needn't be nearer the real one than the gap without."], "values": {"gap_slope_with_pressure_meV_per_GPa": 41.8, "gap_slope_with_log_volume_eV": -5.65, "least_direct_gap_slope_with_log_volume_eV": -5.81, "hydrostatic_bulk_modulus_GPa": 135}, "structure": {"cell": {"a": 5.859, "b": 5.949, "c": 10.175, "beta": 125.07}, "sites": [["Sr", "4e", 0.26, 0.0401, 0.7501], ["Lu", "2a", 0, 0, 0], ["Bi", "2d", 0.5, 0, 0.5], ["O", "4e", 0.1695, 0.027, 0.2556], ["O", "4e", 0.2592, 0.7047, 0.045], ["O", "4e", 0.3442, 0.2144, 0.0464]], "relaxed_in": "r²SCAN", "starting_structure": "a calculated one from the Materials Project"}, "ground_state": {"method": "r²SCAN", "program": "dft", "energy_above_hull_meV_per_atom": 0, "band_gap_eV": 2.47, "band_gap_with_spin_orbit_eV": 2.37, "magnetic_order": "none"}, "notes_on_the_results": {"notes": ["With 2% less and more volume (steps of 0.02 in ln V), and the shape and atoms relaxed, the pressure changes by +2.82 and −2.58 GPa, which is a bulk modulus of 135 GPa. Each 1% of volume changes a by 0.32%, b by 0.33% and c by 0.33%, and the angles too.", "The r²SCAN gap changes by +112 meV when squeezed and by −114 meV when stretched, so dE/d ln V is −5.65 eV and dE/dP is 41.8 meV per GPa.", "The least direct gap changes by +115 meV when squeezed and by −117 meV when stretched, so its dE/d ln V is −5.81 eV and its dE/dP is 43.0 meV per GPa."]}, "run_times": {"this_property": ["r²SCAN relaxation in a fixed cell, 7 runs (20 atoms, 140 k-points): from 15 s (1 step) to 28 s (4 steps) on 16 vCPUs (AMD EPYC), summing to 2.5 min.", "r²SCAN single point with band energies, 3 runs (20 atoms, 36 k-points, bands at 59 k-points): 11 to 13 s each on 16 vCPUs (AMD EPYC), summing to 36 s.", "Together these used 50 vCPU-minutes."]}}